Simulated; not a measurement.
{"formula": "TiS3", "space_group": "P2_1/m", "property": "Seebeck coefficient against doping and temperature", "of": {"carriers": "electrons"}, "method": {"name": "Boltzmann equation at a constant relaxation time, on r²SCAN's bands with spin–orbit coupling and without rVV10", "program": "The DFT code and BoltzTraP2 26.3.1", "known_error": "In our tests on 18 doped crystals with gaps under 1 eV in r²SCAN, it missed 76 measured coefficients by 24 μV/K in the median, and nine in ten by under 100. Our checks add no k-points between the lines that a note describes, so a value can occasionally be off by several times what they show, above all where many bands cross near an edge, as in a supercell."}, "notes": ["Each mass is that of one parabolic band with as many electrons and the same conductivity or Seebeck coefficient. Those are of the electrons alone, and count the undoped crystal's own among them.", "While one sign of carrier conducts, the coefficient depends on how the relaxation time changes with energy, and not on its length. The second set of values has scattering in proportion to the density of states, which in doped crystals missed measurements by more, nearly always falling short, and sometimes had the wrong sign.", "Doping only moves the Fermi level in the static crystal's bands, which is crude at 10²¹ per cm³. Phonon drag and polarons are left out, and whether the crystal can be so doped or so heated isn't calculated."], "caution": "Some of these results are doubtful; see the notes after them.", "structure": {"cell": {"a": 4.996, "b": 3.402, "c": 8.818, "beta": 97.44}, "sites": [["Ti", "2e", 0.2155, 0.25, 0.3476], ["S", "2e", 0.0293, 0.25, 0.822], ["S", "2e", 0.6227, 0.25, 0.8254], ["S", "2e", 0.7381, 0.25, 0.4498]], "relaxed_in": "r²SCAN+rVV10", "starting_structure": "a measured one from the Crystallography Open Database"}, "values": {"net_doping_per_cm3": [1e+18, 1e+19, 1e+20, 1e+21], "seebeck_coefficient_microvolt_per_K": {"300 K": [-518, -322, -143, -39], "600 K": [-200, -399, -221, -80], "900 K": [19, -156, -267, -117]}, "seebeck_coefficient_with_scattering_by_density_of_states_microvolt_per_K": {"300 K": [-469, -273, -100, 0], "600 K": [-185, -346, -170, -26], "900 K": [16, -130, -207, -54]}, "seebeck_coefficient_by_axis_microvolt_per_K": {"best conducting": {"300 K": [-521, -325, -147, -44], "600 K": [-367, -414, -230, -87], "900 K": [-103, -253, -281, -124]}, "second": {"300 K": [-510, -314, -135, -8], "600 K": [171, -350, -201, -35], "900 K": [253, 117, -216, -74]}, "third": {"300 K": [-509, -312, -122, -28], "600 K": [-470, -372, -180, -69], "900 K": [-271, -322, -233, -108]}}, "conductivity_over_relaxation_time_1e18_per_ohm_m_s": {"300 K": [0.031, 0.31, 3.0, 23], "600 K": [0.064, 0.29, 2.7, 22], "900 K": [0.5, 0.55, 2.5, 21]}, "conductivity_over_relaxation_time_by_axis_1e18_per_ohm_m_s": {"best conducting": {"300 K": [0.066, 0.66, 6.5, 57], "600 K": [0.12, 0.64, 6.2, 55], "900 K": [0.9, 1.1, 5.9, 53]}, "second": {"300 K": [0.018, 0.18, 1.7, 9.0], "600 K": [0.062, 0.16, 1.4, 8.0], "900 K": [0.54, 0.45, 1.2, 7.1]}, "third": {"300 K": [0.0089, 0.088, 0.82, 2.4], "600 K": [0.011, 0.067, 0.6, 2.6], "900 K": [0.057, 0.082, 0.47, 2.7]}}, "undoped_seebeck_coefficient_microvolt_per_K": {"300 K": 88, "600 K": 48, "900 K": 41}, "undoped_seebeck_coefficient_with_scattering_by_density_of_states_microvolt_per_K": {"300 K": -33, "600 K": 38, "900 K": 34}, "undoped_seebeck_coefficient_by_axis_microvolt_per_K": {"best conducting": {"300 K": 645, "600 K": -176, "900 K": -81}, "second": {"300 K": -377, "600 K": 363, "900 K": 264}, "third": {"300 K": -809, "600 K": -424, "900 K": -261}}, "undoped_conductivity_over_relaxation_time_1e18_per_ohm_m_s": {"300 K": 0.0002, "600 K": 0.059, "900 K": 0.5}, "undoped_conductivity_over_relaxation_time_by_axis_1e18_per_ohm_m_s": {"best conducting": {"300 K": 0.00028, "600 K": 0.093, "900 K": 0.89}, "second": {"300 K": 0.00028, "600 K": 0.077, "900 K": 0.56}, "third": {"300 K": 2.9e-05, "600 K": 0.0075, "900 K": 0.055}}, "undoped_carriers_of_each_sign_per_cm3": {"300 K": 2900000000000000.0, "600 K": 9.7e+17, "900 K": 9e+18}, "fermi_level_above_the_conduction_band_bottom_eV": {"300 K": [-0.09, -0.03, 0.05, 0.26], "600 K": [-0.22, -0.12, 0.01, 0.24], "900 K": [-0.24, -0.2, -0.04, 0.22]}, "conductivity_mass_in_electron_masses": {"300 K": [0.91, 0.91, 0.94, 1.2], "600 K": [1.0, 1.0, 1.0, 1.3], "900 K": [1.1, 1.1, 1.1, 1.3]}, "seebeck_mass_in_electron_masses": {"300 K": [1.2, 1.2, 1.2, 1.3], "600 K": [1.2, 1.2, 1.2, 1.4], "900 K": [1.3, 1.3, 1.3, 1.5]}, "highest_power_factor_over_relaxation_time_1e10_W_per_m_K2_s": {"300 K": 6.1, "600 K": 16, "900 K": 29}, "doping_at_that_power_factor_per_cm3": {"300 K": 1e+20, "600 K": 3e+20, "900 K": 1e+21}, "seebeck_coefficient_at_that_power_factor_microvolt_per_K": {"300 K": -133, "600 K": -145, "900 K": -117}, "gap_of_these_bands_eV": 0.49}, "ground_state": {"method": "r²SCAN+rVV10", "program": "dft", "energy_above_hull_meV_per_atom": 0, "magnetic_order": "none"}, "notes_on_the_results": {"notes": ["The undoped crystal's own electrons and holes change the coefficient by 10 μV/K or more up to 10¹⁹ per cm³ at 600 K and up to 10¹⁹ at 900 K, and the second set's often at heavier doping and lower temperature too. Those values, of which some even have their sign reversed, hang on the gap, and on giving electrons and holes the same relaxation time. r²SCAN usually makes a gap too narrow. HSE06 gives these bands a gap of 1.08 eV.", "The bands have a gap of 0.49 eV, against a gap of 0.50 eV without spin–orbit coupling.", "Within 0.3 eV of their bottom, the conduction bands have minima at the zone-boundary point k = (0, 0, 0.5) (one valley). Here k is in the reciprocal axes of the conventional cell. Valleys with a barrier of under 15 meV between them count as one. Where two bands cross, the interpolation can make the crossing look like a valley.", "The sums count the calculated bands' states within 1.2 eV of the band edges, with BoltzTraP2's limit on the Fermi function's argument (fd._FD_XMAX) set to 60. For the second set, our script finds the mean squared velocity at each energy in bins of 0.005 meV, on up to eight randomly shifted k-meshes.", "BoltzTraP2 interpolated the bands from 695 k-points that symmetry leaves distinct, and misses further points near the edges by about 1 meV. The crystal's lattice planes lie up to 8.7 Å apart, so each k-point near a band edge was put on a line of 12 across the zone, at right angles to those planes. As a check, the sums were repeated with lines of half as many, and with a Fourier series that is smoother from one line to the next, each time with other random shifts. That changes the given tables of Seebeck coefficients and conductivities by 2% or less, with a coefficient's size taken as at least 86 μV/K and at most 500.", "The undoped values hang on the gap, and the coefficient above all on the assumption that electrons and holes have the same relaxation time. At 300 K the two sets disagree even in its sign, so the bands alone don't settle it. At 300 K they hold only for a perfect crystal, since a real one's defects can outnumber so few carriers.", "The values without an axis are for grains of all orientations side by side. In so low a symmetry the axes are the conductivity's principal ones, which are found anew at each doping and temperature. It can conduct under 5% as well along the third as it does at best, so the coefficient there is of little use, and a few carriers of the other sign can set it.", "The highest power factor is sought among the dopings of 10¹⁷ to 10²¹ per cm³ that give the coefficient the carriers' own sign, and leave the Fermi level within 0.5 eV of the gap. At 900 K it is still rising at one of those limits.", "The remaining notes are on the crystal's structure and ground state.", "Learned potentials relaxed some other structures of this formula and put them higher, and DFT didn't calculate them, so one may still be lower.", "In r²SCAN+rVV10, a gap as narrow as this crystal's is often half the real one, or less."]}, "run_times": {"this_property": ["r²SCAN single point, 2 runs (8 atoms): 7 s (72 k-points) and 28 s (288 k-points) on 4 vCPUs (Intel Xeon).", "r²SCAN single point with band energies (8 atoms, 150 k-points, bands at 244 k-points): 8 s on 16 vCPUs (AMD EPYC).", "r²SCAN single point with band energies, 2 runs (8 atoms, 150 k-points): 9 s (bands at 11 k-points) and 10 s (bands at 22 k-points) on 4 vCPUs.", "r²SCAN+SOC single point with band energies, 3 runs (8 atoms, 126 k-points): from 39 s (bands at 86 k-points) to 73 s (bands at 200 k-points) on 16 vCPUs, summing to 2.5 min.", "r²SCAN+SOC single point with band energies, 2 runs (8 atoms, 126 k-points, bands at 147 k-points): 2.5 to 3.0 min each on 4 vCPUs (Intel Xeon).", "BoltzTraP2, band interpolation and Boltzmann transport, 3 runs (8 atoms, 10 bands): from 23 s (518 irreducible k-points) to 26 s (695 irreducible k-points) on 4 vCPUs (AMD EPYC), summing to 72 s.", "BoltzTraP2, band interpolation and search for valleys (8 atoms, 10 bands, 407 irreducible k-points): 6 s on 4 vCPUs (AMD EPYC).", "Together these used 74 vCPU-minutes."]}}